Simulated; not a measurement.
{"formula": "PbAl2GeO6", "space_group": "C2/c", "property": "orbital make-up of the electronic states", "method": {"name": "r²SCAN, with Löwdin's projections of the states", "program": "our DFT code", "known_error": "In our tests on 61 crystals, our DFT code and VASP agreed within 0.05 eV on a centre and 1 point on a share nine times in ten, but another choice of orbitals often changes a share by 10 to 60% of itself, and typically moves a centre by 0.1 eV, or by 0.3 for an early metal's d and 0.7 for a metal's p."}, "notes": ["Our DFT code projects the states on free atoms' orbitals, made orthogonal by Löwdin's method, and our own script averages over energy, so counts and shares are approximate.", "A shell's centre is the mean energy of the middle 80% of its filled states, over all its element's atoms, and its marks are the means around their 10% and 90% points. Its count includes its share of the bonds, so a formally empty shell has one too.", "What a shell has below the lowest energy that is counted, as in the 2s bands of N, O and F, is left out, so its count can be short.", "Energies are from the valence-band top, and states are counted down to −12 eV, or −17 for Pb 6s and Ge 4s. A shell may have gaps between its marks, so its centre is a mean and needn't be a level. Weight in a distant band can pull a mark far out, and the centre too.", "The shares of the highest filled and the lowest empty state are means over any states that are degenerate with them. Those within 0.3 eV can differ, since a flatter band nearby can outweigh that state.", "The rest of the states lies in shells that aren't named, such as most elements' outer s, or in no orbital, as between the atoms.", "These states are calculated without spin–orbit coupling, which would split Pb 6p.", "The remaining notes are on the crystal's structure and ground state.", "The gap in r²SCAN is typically 20 to 30% too narrow, by our tests.", "With spin–orbit coupling a gap in r²SCAN is usually too narrow, so it needn't be nearer the real one than the gap without."], "structure": {"cell": {"a": 9.571, "b": 11.131, "c": 5.62, "beta": 109.66}, "sites": [["Pb", "4e", 0, 0.1502, 0.25], ["Al", "8f", 0.2401, 0.0798, 0.8488], ["Ge", "4e", 0, 0.6984, 0.25], ["O", "8f", 0.0743, 0.3739, 0.0375], ["O", "8f", 0.1369, 0.208, 0.7041], ["O", "8f", 0.1849, 0.0243, 0.097]], "relaxed_in": "r²SCAN", "starting_structure": "a calculated one from the Alexandria database"}, "values": {"filled_shells": {"Pb 6s": {"electrons_per_atom": 1.9, "centre_eV": -5.13, "lower_mark_eV": -6.7, "upper_mark_eV": -0.2}, "Pb 6p": {"electrons_per_atom": 0.8, "centre_eV": -2.63, "lower_mark_eV": -4.2, "upper_mark_eV": -1.4}, "Al 3p": {"electrons_per_atom": 0.7, "centre_eV": -3.49, "lower_mark_eV": -6.0, "upper_mark_eV": -1.6}, "Ge 4s": {"electrons_per_atom": 0.5, "centre_eV": -7.25, "lower_mark_eV": -7.6, "upper_mark_eV": -5.8}, "Ge 4p": {"electrons_per_atom": 1.0, "centre_eV": -4.16, "lower_mark_eV": -5.8, "upper_mark_eV": -2.5}, "O 2p": {"electrons_per_atom": 5.1, "centre_eV": -2.34, "lower_mark_eV": -5.3, "upper_mark_eV": -0.7}}, "shares_within_0.3_eV_of_the_valence_band_top_percent": {"O 2p": 78, "Pb 6s": 18, "Al 3p": 1, "the rest": 2}, "shares_within_0.3_eV_of_the_conduction_band_bottom_percent": {"Pb 6p": 65, "O 2p": 9, "Al 3p": 4, "Ge 4p": 3, "Ge 4s": 2, "the rest": 16}, "shares_of_the_highest_filled_state_percent": {"O 2p": 79, "Pb 6s": 18, "Al 3p": 1, "the rest": 2}, "shares_of_the_lowest_empty_state_percent": {"Pb 6p": 63, "O 2p": 8, "Al 3p": 5, "Ge 4p": 2, "Ge 4s": 2, "Pb 6s": 1, "the rest": 18}}, "ground_state": {"method": "r²SCAN", "program": "our DFT code", "energy_above_hull_meV_per_atom": 75, "magnetic_order": "none"}, "run_times": {"this_property": ["Our DFT code, r²SCAN single point with density of states (20 atoms, 80 k-points, 704-point k-mesh for the density of states): 72 s on 16 vCPUs (Intel Xeon)."]}}